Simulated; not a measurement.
{"formula": "CsF", "space_group": "Fm-3m", "property": "the elastic constants, and the bulk, shear and Young's moduli, in a hybrid", "method": {"name": "small strains in a hybrid, starting from the crystal as relaxed in B3LYP", "program": "dft", "run_in": "B3LYP", "as_run": ["The DFT code strained the relaxed crystal in B3LYP. Its stresses are corrected for a coarse k-mesh by runs of r²SCAN."], "in_general": "The crystal is strained slightly along each independent direction, in the hybrid that relaxed it and its own magnetic order. Each cell's atoms are relaxed on a coarse k-mesh, and r²SCAN's change of stress on a fine one corrects for that, except in a magnetic or correlated insulator, or where a strain nearly closes r²SCAN's gap. The moduli are Hill's means at 0 K. The DFT code relaxes the crystal and each strained cell's atoms, and gives the stresses. Our own scripts combine them and fit the constants."}, "notes": ["The DFT code strained the relaxed crystal in B3LYP. Its stresses are corrected for a coarse k-mesh by runs of r²SCAN."], "values": {"bulk_modulus_in_GPa": 21, "shear_modulus_in_GPa": 10, "Young's_modulus_in_GPa": 26}, "structure": {"cell": {"a": 6.142}, "sites": [["Cs", "4a", 0, 0, 0], ["F", "4b", 0.5, 0.5, 0.5]], "relaxed_in": "B3LYP", "starting_structure": "a measured one from the Crystallography Open Database"}, "notes_on_the_results": {"notes": ["Elastic constants in GPa (atoms relaxed under strains of about 1%): C₁₁ = 38.1, C₁₂ = 12.7, C₄₄ = 8.4.", "A polycrystal, by Hill's mean: bulk modulus 21.2 GPa, shear modulus 9.9 GPa, Young's modulus 25.8 GPa, Poisson's ratio 0.30.", "Held at the hybrid's lattice and not its own, and with its atoms relaxed, r²SCAN gives a bulk modulus of 18.2 GPa and a shear modulus of 9.3 GPa."]}, "run_times": {"this_calculation": ["r²SCAN relaxation in a fixed cell for the elastic constants, 3 runs (2 atoms, 7×7×7 k-mesh, 1 step): 1 to 2 s each on 4 vCPUs (AMD EPYC), summing to 5 s.", "B3LYP relaxation in a fixed cell for the elastic constants, 2 runs (2 atoms, 4×4×4 k-mesh, 1 step): 11 s each on 16 vCPUs (AMD EPYC).", "r²SCAN single point for the elastic constants, 4 runs (2 atoms): from 1 s (4×4×4 k-mesh) to 1 s (7×7×7 k-mesh) on 4 vCPUs (AMD EPYC), summing to 4 s.", "Together these used 6.5 vCPU-minutes."]}}